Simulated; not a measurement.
{"formula": "Bi3SbTe2", "space_group": "C2/c", "property": "Mössbauer parameters", "of": {"nucleus": "121Sb"}, "method": {"name": "r²SCAN+rVV10", "program": "dft", "known_error": "In our tests its isomer shifts missed 16 measured ones by 0.5 mm/s on average, and its quadrupole couplings missed 83 measured ones of various elements, three of them Sb's, by 10% in the median."}, "notes": ["The parameters are for atoms at rest. Velocities are for the γ ray of 37.13 keV. The coupling is eQVzz, for the ground level's tabulated quadrupole moment Q of −543 mb (Stone, IAEA, INDC(NDS)-0833, 2021).", "The isomer shift is against InSb, from the density at the nucleus by a straight line that is fitted to the measured shifts of 16 sites. In our tests that line put InSb itself at +0.47 mm/s, and not at zero. How well it ranks similar crystals hasn't been tested.", "Spin–orbit coupling is left out, which can move the gradients at and beside Bi, Sb and Te. In our tests it moved some heavy elements' by next to nothing, and Bi's in Bi₂Se₃ by over half."], "values": {"sites": {"Sb": {"isomer_shift_mm_per_s": -1.71, "quadrupole_coupling_mm_per_s": -2.2, "Vzz_1e21_V_per_m2": 5.03, "asymmetry": 0.62, "Vzz_axis": "at 45° to its shortest bond (to Bi)"}}}, "structure": {"cell": {"a": 7.923, "b": 12.921, "c": 8.004, "beta": 107.28}, "sites": [["Bi", "4c", 0.25, 0.25, 0], ["Bi", "8f", 0.2367, 0.0788, 0.4951], ["Sb", "4e", 0, 0.916, 0.25], ["Te", "4e", 0, 0.2476, 0.25], ["Te", "4e", 0, 0.5838, 0.25]], "relaxed_in": "r²SCAN+rVV10", "starting_structure": "a calculated one from the Alexandria database"}, "ground_state": {"method": "r²SCAN+rVV10", "program": "dft", "energy_above_hull_meV_per_atom": 105, "magnetic_order": "none"}, "notes_on_the_results": {"notes": ["By Löwdin's projections, Sb's valence shell holds 1.75 s and 3.37 p electrons, of which the p orbital along the axis of Vzz holds 1.09 electrons, and the two across it 1.14 each on average. These counts move charge from anions to cations, so they compare only between sites with like neighbours, and to about 0.03 electron. In our tests an imbalance of under 0.2 electron followed the gradient poorly. In a few test crystals an s electron was worth about −19 mm/s of shift, and a p electron +1."]}, "run_times": {"this_property": ["r²SCAN+rVV10 single point with electric field gradients, 2 runs (12 atoms): 15 s (240 k-points) and 28 s (512 k-points) on 16 vCPUs (AMD EPYC).", "r²SCAN+rVV10 single point (12 atoms, 240 k-points): 23 s on 16 vCPUs (AMD EPYC).", "Together these used 18 vCPU-minutes."]}}